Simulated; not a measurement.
{"subject": "Segregation of Mg to the coincidence interface of Cu(111) with Ta-terminated WC-type TaN(0001)", "series": ["Guests at the coincidence interface of Cu(111) with Ta-terminated WC-type TaN(0001), in which the guest changes", "Mg at the interfaces of Cu (fcc), in which the other material or the faces that meet changes"], "method": "Plane-wave PAW r²SCAN, at a cutoff of 510 eV, with no spin–orbit coupling, zero-point energy or entropy. The periodic cell has 147 sites and one guest for every 0.66 nm² of the interface, 8.8 Å from its images. Its size is fixed, and its second interface, whose atoms are held, is 14.7 Å away across the Cu. The learned potential PET-MAD proposed forms at the interface from 19 starts. r²SCAN relaxed 6 of those forms, mostly the likeliest to be lowest. The perfect crystal, in a cell of 108 sites, was searched likewise. The starts had the guest both on sites and in holes, and an atom that it replaces goes to the perfect crystal. A guest beside a vacancy wasn't tried, and a large one may lie lower there. Nor was it tried on the sites of the TaN or inside that, where it may lie lower. Relaxations ran to 0.015 eV/Å, looser than the program's default, on 6 k-points with a Gaussian smearing of 0.25 eV. Each energy is a single point on 33 k-points, at a smearing of 0.15 eV, with a search for lower electronic states, extrapolated to no smearing. In those the program solves a few k-points and interpolates to the rest, which isn't its default, and the search's trials take a coarser mesh. The other cells' meshes are about as dense. The other methods are such single points on r²SCAN's lowest structures, scaled to their own volume of Cu: PBEsol (480 eV, lengths × 0.9964) and RPBE (480 eV, lengths × 1.0269). Neighbours are an element's atoms up to 1.25 times as far as its nearest. A segregation energy is a form's energy less that of the guest's lowest form in the perfect crystal, so a negative one means that the interface binds it. Whether the guest would dissolve or precipitate isn't tested.", "known_errors": "In our tests on 6 cases at interfaces, twice the area moved the lowest segregation energy by 0.04 eV on average (8% of the mean size, and at most 0.11 eV), and the change in the work of separation by 0.07 eV on average (8% of the mean size, and at most 0.18 eV). Harder searches on other potentials found a form over 0.05 eV lower, in the bulk or at the interface, in none of 20 random cases, and on the faces in 4 of 20. None of those tests had a compound wire or SiO2. ", "lab_check": "Too few measurements could be compared to pass or fail our segregation energies at interfaces. Against the only one, a loosely measured enthalpy at Al's interface with Al₂O₃, r²SCAN bound the guest too weakly, by 57% of the measured size.", "clean_interface": {"method": "r²SCAN", "surface_cells_of_wire_and_partner": [4, 3], "angle_between_their_shortest_lattice_vectors_deg": 30.0, "wire_strain_percent": 0, "partner_principal_strains_percent": [-0.6, -0.6], "wire_thickness_A": 14.7, "partner_thickness_A": 11.0, "wire_atoms_in_a_full_layer": 12, "wire_atoms_added_at_the_interface": 0, "wires_outer_layers": [{"atoms": 12, "spacing_from_the_partners_first_layer_A": 2.31}], "pairs_across_the_interface": {"Cu-N": {"shortest_A": 3.84}, "Cu-Ta": {"shortest_A": 2.54, "within_3.62_A": {"pairs_per_nm2": 54.2, "mean_A": 2.9}}}, "work_of_separation_J_m2": 3.86, "work_of_parting_one_layer_within_the_wire_J_m2": 3.1, "found_by": "learned potentials' searches over translations and the number of the wire's atoms, with the lowest forms relaxed in r²SCAN. The orientation and termination were chosen, and the interface was kept sharp."}, "in_the_perfect_crystal": [{"form": "in place of Cu", "r²SCAN": {"site_without_the_guest": {"neighbours": "12 Cu at a mean 2.53 Å", "Voronoi_volume_A3": 11.4}, "guest_to_neighbours_A": {"Cu": [2.58, 2.58, 2.58, 2.58, 2.58, 2.58, 2.58, 2.58, 2.58, 2.58, 2.58, 2.58]}, "guest_Voronoi_volume_A3": 12.2, "largest_move_of_the_host_A": 0.06, "guest_Bader_charge_e": 1.59}}], "at_the_interface": [{"form": "in place of Cu, 3.2 Å from the plane (the tightest site)", "such_places_per_nm2": 4.52, "r²SCAN": {"site_without_the_guest": {"neighbours": "12 Cu at a mean 2.53 Å", "Voronoi_volume_A3": 11.5}, "guest_to_neighbours_A": {"Cu": [2.54, 2.54, 2.54, 2.6, 2.6, 2.6, 2.6, 2.6, 2.6, 2.61, 2.61, 2.61]}, "guest_Voronoi_volume_A3": 12.2, "largest_move_of_the_host_A": 0.08, "guest_Bader_charge_e": 1.59, "segregation_energy_eV": -0.03}}, {"form": "in place of Cu, 3.2 Å from the plane", "such_places_per_nm2": 13.55, "r²SCAN": {"site_without_the_guest": {"neighbours": "12 Cu at a mean 2.53 Å", "Voronoi_volume_A3": 11.5}, "guest_to_neighbours_A": {"Cu": [2.53, 2.54, 2.57, 2.57, 2.58, 2.58, 2.58, 2.6, 2.62, 2.62, 2.63, 2.66]}, "guest_Voronoi_volume_A3": 12.3, "largest_move_of_the_host_A": 0.1, "guest_Bader_charge_e": 1.58, "segregation_energy_eV": -0.03}}, {"form": "in place of Cu, 1.1 Å from the plane", "such_places_per_nm2": 4.52, "r²SCAN": {"site_without_the_guest": {"neighbours": "9 Cu at a mean 2.54 Å and 3 Ta at a mean 2.82 Å", "Voronoi_volume_A3": 12.3}, "guest_to_neighbours_A": {"Cu": [2.42, 2.42, 2.42, 2.57, 2.57, 2.57, 2.72, 2.72, 2.72], "Ta": [2.93, 2.93, 2.94]}, "guest_Voronoi_volume_A3": 13.0, "largest_move_of_the_host_A": 0.1, "guest_Bader_charge_e": 1.57, "segregation_energy_eV": 0.2}}, {"form": "in place of Cu, 1.2 Å from the plane (the roomiest site)", "such_places_per_nm2": 13.55, "r²SCAN": {"site_without_the_guest": {"neighbours": "9 Cu at a mean 2.54 Å and 3 Ta at a mean 2.93 Å", "Voronoi_volume_A3": 12.6}, "guest_to_neighbours_A": {"Cu": [2.43, 2.48, 2.55, 2.6, 2.61, 2.61, 2.61, 2.62, 2.69], "Ta": [2.71, 3.21, 3.24]}, "guest_Voronoi_volume_A3": 13.4, "largest_move_of_the_host_A": 0.11, "guest_Bader_charge_e": 1.57, "segregation_energy_eV": 0.2}}, {"form": "near a site of Cu, whose atom it has pushed into a hole, 1.3 Å from the plane", "such_places_per_nm2": 13.55, "r²SCAN": {"site_without_the_guest": {"neighbours": "9 Cu at a mean 2.54 Å and 3 Ta at a mean 2.93 Å", "Voronoi_volume_A3": 12.6}, "guest_off_that_site_A": 0.88, "guest_to_neighbours_A": {"Cu": [2.35, 2.39, 2.41, 2.42, 2.46, 2.6, 2.65, 2.76, 2.85], "Ta": [2.83, 2.95, 3.49, 3.5]}, "guest_Voronoi_volume_A3": 12.7, "largest_move_of_the_host_but_for_the_pushed_atom_A": 0.86, "guest_Bader_charge_e": 1.57, "segregation_energy_eV": 1.22}}, {"form": "interstitial, 1.2 Å from the plane", "such_places_per_nm2": 4.52, "r²SCAN": {"nearest_site_of_the_clean_cell_A": 1.47, "guest_to_neighbours_A": {"Cu": [2.35, 2.35, 2.35, 2.56, 2.57, 2.57, 2.6, 2.62, 2.62], "Ta": [2.96, 2.97, 2.97]}, "guest_Voronoi_volume_A3": 12.4, "largest_move_of_the_host_A": 0.91, "guest_Bader_charge_e": 1.57, "segregation_energy_eV": 1.24}}], "lowest_form": {"segregation_energy_eV": {"r²SCAN": -0.03, "PBEsol": -0.03, "RPBE": -0.08}, "agreement": "In RPBE the interface binds the guest. In r²SCAN and PBEsol the value is within 0.05 eV of zero. They span 0.05 eV, or 62% of the largest."}, "cohesion": {"method": "The cell is parted between its two materials by 13 Å of vacuum, with a dipole correction, and relaxed. The change in the work of separation is the guest's energy on the faces less that in its lowest form at the interface (Rice and Wang's measure), so a positive one strengthens it and a negative one embrittles it. This is ideal brittle parting, with no plasticity, and it matters only as far as the guest gathers there. r²SCAN relaxed 3 of the potential's forms on the faces. The two materials stay joined at the cell's second interface.", "lab_check": "This sort missed its lab check, of the sign of a guest's effect on adhesion. With the guest in the lowest form that counted on either face, r²SCAN (in some cases r²SCAN+rVV10) had the right sign in 12 of 13 cases where it lowers a measured adhesion, and in 6 of 11 where it raises one (3 of 11 before we found values on oxides' faces unsound, and stopped counting them). With the guest kept on the wire's face those were 9 of 13 and 9 of 11. Most of the measurements are loose, and a bare face can be far more reactive than a real one.", "doubts": ["Some of these results are doubtful; see the notes after them."], "with_the_guest_on_the_face_of_the_wire": {"form": "in place of Cu, 0.6 Å beyond the outermost plane of the face of Cu", "r²SCAN": {"site_without_the_guest": {"neighbours": "9 Cu at a mean 2.52 Å"}, "guest_off_that_site_A": 0.55, "guest_to_neighbours_A": {"Cu": [2.63, 2.63, 2.63, 2.63, 2.63, 2.63, 2.93, 2.93, 2.93]}, "largest_move_of_the_host_A": 0.06, "guest_Bader_charge_e": 1.48, "change_in_work_function_eV": -0.24, "segregation_energy_eV": -0.59}, "change_in_work_of_separation_eV_per_guest": {"r²SCAN": -0.56, "PBEsol": -0.6, "RPBE": -0.28}, "at_this_coverage": {"r²SCAN": {"J_m2": -0.14, "percent_of_the_clean_work": -3.5}}, "agreement": "The methods agree on the sign. In r²SCAN, PBEsol and RPBE it lowers the work of this parting, which isn't the easiest. They span 0.32 eV, or 53% of the largest."}, "with_the_guest_on_the_face_of_the_other_material": {"form": "added, 2.3 Å beyond the outermost plane of the face of TaN", "r²SCAN": {"guest_to_neighbours_A": {"Ta": [2.88, 2.88, 2.89]}, "largest_move_of_the_host_A": 0.03, "guest_Bader_charge_e": 1.08, "change_in_work_function_eV": -1.42, "segregation_energy_eV": -0.73}, "change_in_work_of_separation_eV_per_guest": {"r²SCAN": -0.7, "PBEsol": -0.57}, "at_this_coverage": {"r²SCAN": {"J_m2": -0.17, "percent_of_the_clean_work": -4.4}}}, "notes_on_the_results": {"doubts": ["In r²SCAN, on the faces, the cell without the guest is magnetic, which may be an artefact.", "The clean Cu parts more easily within itself, so this isn't where the joint would break, and its own atoms may also gain by staying on the other face."]}}, "structure": {"about": "The lowest form at the interface, relaxed in r²SCAN, in Å, from the guest outwards. The interface is normal to z.", "cell": [[7.585, 4.379, 0.0], [-7.585, 4.379, 0.0], [0.0, 0.0, 25.724]], "atoms": "Mg 0.00 0.00 0.00; Cu 1.28 2.20 -0.03; Cu 1.26 -2.21 -0.03; Cu -2.54 0.01 -0.03; Cu -0.19 1.51 2.11; Cu -1.21 -0.91 2.11; Cu 1.40 -0.59 2.11; Cu -1.28 0.75 -2.13; Cu -0.01 -1.49 -2.13; Cu 1.29 0.74 -2.13; Cu -1.31 2.25 -0.01; Cu 2.61 0.01 -0.02; Cu -1.30 -2.26 -0.01; Cu 2.51 -1.45 -2.08; Cu 0.00 2.90 -2.08; Cu -2.51 -1.45 -2.08; Cu 2.50 1.47 2.09; Cu 0.02 -2.90 2.09; Cu -2.53 1.43 2.09; Cu -3.72 -0.60 2.06; Cu 1.35 3.52 2.06; Cu 2.38 -2.93 2.06; Cu -3.81 2.16 -0.02; Cu -3.81 -2.16 -0.02; Cu -3.80 0.73 -2.10; Cu 3.81 0.74 -2.09; Cu 1.26 -0.73 -4.17; Cu 0.00 1.46 -4.17; Cu -1.27 -0.73 -4.17; Cu 3.91 -0.90 2.07; Ta 0.87 1.45 4.39; Ta 0.82 -1.49 4.39; Ta -1.70 0.03 4.39; Cu 5.06 0.00 -0.01; Cu -5.06 0.00 -0.02; Cu 2.54 1.46 -4.17; Cu -2.54 1.47 -4.17; Cu 0.00 -2.94 -4.17; Cu 4.85 1.44 2.07; Ta 3.36 0.02 4.38; Ta -1.70 2.90 4.38; Ta -1.66 -2.92 4.38; Cu 5.04 -1.46 -2.09; Cu -5.05 -1.46 -2.10; Cu 3.79 -0.73 -4.15; Cu -1.27 3.64 -4.15; Cu -2.52 -2.92 -4.16; Cu 1.26 3.64 -4.16; Cu 2.52 -2.92 -4.16; Cu -3.79 -0.73 -4.16; N 1.68 -0.01 5.85; N -0.84 1.46 5.85; N -0.85 -1.46 5.85; Cu 0.00 0.00 -6.23; Ta -4.19 1.46 4.38; Ta -4.23 -1.48 4.38; Cu -6.32 0.72 -2.10; Cu 6.33 0.71 -2.09; Cu 2.52 0.00 -6.22; Cu -1.26 2.18 -6.22; Cu -1.26 -2.18 -6.22; Cu 1.27 2.20 -6.22; Cu 1.27 -2.20 -6.22; Cu -2.54 0.00 -6.22; N 1.68 2.92 5.85; N 1.69 -2.92 5.85; N -3.38 -0.01 5.85; Cu 6.41 -0.55 2.07; N 4.21 -1.46 5.85; N 4.22 1.46 5.85; Ta 0.84 1.46 7.27; Ta 0.84 -1.46 7.27; Ta -1.69 0.00 7.27; Cu -7.55 0.00 -0.03; Cu -0.01 4.37 -6.22; Cu 3.79 -2.18 -6.22; Cu 3.80 2.18 -6.22; Ta 3.37 0.00 7.27; Cu 5.05 0.00 -6.22; Ta -1.69 2.92 7.27; Ta -1.69 -2.92 7.27; Cu -5.06 0.00 -6.22; Ta -6.76 0.02 4.38; Cu -1.29 0.70 -8.28; Cu 1.25 0.77 -8.28; Cu 0.04 -1.47 -8.28; Ta -4.22 -1.46 7.27; Ta -4.22 1.46 7.27; Cu 2.52 -1.46 -8.29; Cu 0.00 2.92 -8.29; Cu -2.53 -1.46 -8.29; N 1.68 0.00 8.72; N -0.85 1.46 8.72; N -0.85 -1.46 8.72; N 6.73 -0.01 5.85; Cu 3.76 0.70 -8.28; Cu -2.49 2.91 -8.28; Cu -1.28 -3.61 -8.28; Cu -3.81 0.77 -8.28; N 1.68 2.92 8.72; N 1.68 -2.92 8.72; N -3.38 0.00 8.72; N 4.21 -1.46 8.72; N 4.21 1.46 8.72; Cu -5.02 -1.47 -8.28; Ta -6.75 0.00 7.27; Ta 0.84 1.46 10.16; Ta 0.84 -1.46 10.16; Ta -1.69 0.00 10.16; Cu 1.35 -0.58 -10.35; Cu -0.18 1.46 -10.35; Cu -6.35 0.70 -8.28; Cu -1.18 -0.88 -10.35; Ta 3.37 0.00 10.16; Ta -1.69 2.92 10.16; Ta -1.69 -2.92 10.16; Cu 2.52 1.46 -10.39; Cu 0.00 -2.92 -10.39; Cu -2.53 1.46 -10.39; Cu 1.34 3.50 -10.35; Cu 2.35 -2.92 -10.35; Cu -3.71 -0.58 -10.35; N 6.74 0.00 8.72; Cu 3.87 -0.88 -10.35; Ta -4.22 1.46 10.16; Ta -4.22 -1.46 10.16; Cu 4.88 1.46 -10.35; N 1.68 -0.01 11.59; N -0.84 1.46 11.59; N -0.85 -1.46 11.59; N 1.68 2.92 11.59; N 1.69 -2.92 11.59; N -3.38 -0.01 11.59; Cu 6.41 -0.58 -10.35; Ta -6.75 0.00 10.16; N 4.21 -1.46 11.59; N 4.22 1.46 11.59; Ta 0.86 1.46 -12.67; Ta 0.83 -1.48 -12.67; Ta -1.70 0.02 -12.67; Ta 3.35 0.02 -12.67; Ta -1.70 2.90 -12.67; Ta -1.66 -2.92 -12.67; N 6.74 -0.01 11.59; Ta -4.19 1.46 -12.67; Ta -4.23 -1.48 -12.67; Ta -6.76 0.02 -12.67"}, "run_times": ["relaxations with the learned potential PET-MAD, which propose the guest's sites, 3 runs (108 to 147 atoms): 147 to 203 s each on 16 vCPUs (AMD EPYC, Intel Xeon).", "r²SCAN relaxation, 4 runs (108 to 109 atoms): 95 to 554 s each on 8 vCPUs (AMD EPYC, Intel Xeon).", "r²SCAN single point, with a search for lower electronic states, in the DFT code, 9 runs (108 to 148 atoms): 36 to 220 s each on one H200.", "r²SCAN single point, with a search for lower electronic states, in the DFT code (108 atoms): 745 s on 16 vCPUs (AMD EPYC).", "PBEsol stresses of the perfect crystal, for its lattice, in the DFT code (1 atoms): 4 s on 16 vCPUs (AMD EPYC).", "PBEsol single point, with a search for lower electronic states, in the DFT code, 2 runs (108 to 147 atoms): 350 to 542 s each on 16 vCPUs (AMD EPYC, Intel Xeon).", "PBEsol single point, with a search for lower electronic states, in the DFT code, 3 runs (108 to 147 atoms): 22 to 85 s each on one H200.", "RPBE stresses of the perfect crystal, for its lattice, in the DFT code (1 atoms): 5 s on 16 vCPUs (AMD EPYC).", "RPBE single point, with a search for lower electronic states, in the DFT code, 2 runs (108 to 147 atoms): 466 to 888 s each on 16 vCPUs (AMD EPYC, Intel Xeon).", "RPBE single point, with a search for lower electronic states, in the DFT code, 4 runs (108 to 148 atoms): 30 to 91 s each on one H100.", "r²SCAN relaxation, in which at least one calculation stopped for want of memory, 10 runs: 370 to 1,387 s each on 8 vCPUs (AMD EPYC, Intel Xeon).", "r²SCAN relaxation, 13 runs (147 to 148 atoms): 202 to 1,159 s each on 16 vCPUs (AMD EPYC, Intel Xeon).", "RPBE single point, with a search for lower electronic states, in the DFT code, 2 runs (147 atoms): 32 to 85 s each on one H200.", "r²SCAN relaxation, 2 runs (147 atoms): 18 to 21 s each on one H200.", "r²SCAN single point, with a search for lower electronic states, in the DFT code, in which at least one calculation stopped for want of memory (147 atoms): 4,611 s on 16 vCPUs (AMD EPYC).", "r²SCAN single point, with a search for lower electronic states, in the DFT code (148 atoms): 5,007 s on 32 vCPUs (Intel Xeon).", "r²SCAN single point, with a search for lower electronic states, in the DFT code, 2 runs (147 atoms): 182 to 188 s each on one H100.", "PBEsol single point, with a search for lower electronic states, in the DFT code (148 atoms): 2,895 s on 32 vCPUs (Intel Xeon).", "PBEsol single point, with a search for lower electronic states, in the DFT code, 2 runs (147 atoms): 78 to 82 s each on one H100."]}